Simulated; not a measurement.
{"formula": "CdSiO3", "space_group": "P2_1/c", "property": "a structure, formation energy and energy above competing phases from up to four learned potentials", "method": {"name": "a look by learned potentials, starting from the crystal as relaxed in r²SCAN", "program": "UPET 0.3.1; MACE 0.3.16; ASE 3.30", "run_in": "the learned potential PET-MAD", "as_run": ["Learned potentials relaxed the crystal again, with its symmetry kept, so the structure and all values here come from their relaxations and not from DFT's. They give no moments and no gap. This is PET-MAD's structure."], "in_general": "Up to four learned potentials, and not DFT, relax the crystal, its elements and its likeliest competing phases: PET-MAD 1.6 and PET-OMATPES, which learned r²SCAN, and PET-OMat and MACE-MPA-0, which learned PBE. The first that suits it gives the values. None has dispersion or tells magnetic orders apart. For nine in ten dense, nonmagnetic crystals, volume was within 1% of r²SCAN's, and energy above competing phases within 25 meV per atom. ASE relaxes each structure, and our own scripts compare their energies. A gas is taken as a solid, with a fixed correction to r²SCAN's gas in the potentials that learned that functional."}, "notes": ["potential | learned from | space group | volume (Å³ per atom) | formation energy (eV per atom) | height above the lowest mixture (meV per atom) | height above the formula's lowest other listed structure (meV per atom)", "Fixed settings of the potentials' relaxations of a crystal and its competing phases, unless a run says otherwise: BFGS moves the atoms and the cell together, in steps of up to 0.15 Å, until the forces are under 0.003 eV/Å or ten energies in a row lie within 0.04 meV per atom. It stops after 300 steps, or fewer in a cell of over 20 atoms, and has then settled only if its energy moved by under 2 meV per atom in the last fifth of those steps."], "structure": {"cell": {"a": 6.977, "b": 7.279, "c": 15.084, "beta": 94.83}, "sites": [["Cd", "4e", 0.0121, 0.1241, 0.2485], ["Cd", "4e", 0.2506, 0.6282, 0.5996], ["Cd", "4e", 0.2538, 0.1203, 0.6017], ["Si", "4e", 0.2385, 0.1615, 0.91], ["Si", "4e", 0.2393, 0.5891, 0.9103], ["Si", "4e", 0.4536, 0.6238, 0.3014], ["O", "4e", 0.0425, 0.1239, 0.8463], ["O", "4e", 0.0419, 0.6291, 0.8486], ["O", "4e", 0.2261, 0.1198, 0.0132], ["O", "4e", 0.2309, 0.6289, 0.0145], ["O", "4e", 0.2984, 0.1243, 0.4003], ["O", "4e", 0.3049, 0.6242, 0.2136], ["O", "4e", 0.3173, 0.1254, 0.2044], ["O", "4e", 0.415, 0.6979, 0.8664], ["O", "4e", 0.4155, 0.0548, 0.8657]], "relaxed_in": "r²SCAN", "starting_structure": "a measured one from the Crystallography Open Database"}, "values": {"volume_in_a_learned_potential_at_its_own_relaxed_structure_in_Å³_per_atom": 12.74, "formation_energy_in_a_learned_potential_at_its_own_relaxed_structures_in_eV_per_atom": -2.37, "energy_above_competing_phases_in_a_learned_potential_at_its_own_relaxed_structures_in_meV_per_atom": -8}, "notes_on_the_results": {"notes": ["Learned potentials relaxed the crystal again, with its symmetry kept, so the structure and all values here come from their relaxations and not from DFT's. They give no moments and no gap. This is PET-MAD's structure.", "Relaxed CdSiO₃: space group P2_1/c, 60 atoms in the primitive cell, 12.74 Å³ per atom, 4.91 g/cm³", "{\"group\": \"P2_1/c\", \"cell\": {\"a\": 6.986, \"b\": 7.283, \"c\": 15.08, \"beta\": 94.89}, \"sites\": [[\"Cd\", \"4e\", 0.0112, 0.1241, 0.248], [\"Cd\", \"4e\", 0.2487, 0.6281, 0.5993], [\"Cd\", \"4e\", 0.2519, 0.1203, 0.6017], [\"Si\", \"4e\", 0.2387, 0.162, 0.9102], [\"Si\", \"4e\", 0.2403, 0.5884, 0.9104], [\"Si\", \"4e\", 0.4539, 0.6238, 0.3019], [\"O\", \"4e\", 0.0434, 0.1252, 0.8456], [\"O\", \"4e\", 0.0433, 0.6278, 0.8482], [\"O\", \"4e\", 0.2222, 0.1203, 0.0131], [\"O\", \"4e\", 0.2297, 0.6284, 0.0146], [\"O\", \"4e\", 0.301, 0.1245, 0.4011], [\"O\", \"4e\", 0.3057, 0.6239, 0.2141], [\"O\", \"4e\", 0.3172, 0.1251, 0.2042], [\"O\", \"4e\", 0.416, 0.6978, 0.8668], [\"O\", \"4e\", 0.4161, 0.0541, 0.8666]]}", "Neighbours: Cd1, Cd2 and Cd3 have 6 O at 2.18 to 2.51 Å [CdO₆ octahedron, uneven bonds, angles 64 to 109°; more O from 2.94 Å]. Si1, Si2 and Si3 have 4 O at 1.60 to 1.66 Å [SiO₄ tetrahedron, angles 102 to 122°]. O1, O2, O6 and O7 have 1 Si at 1.61 to 1.63 Å and 3 Cd at 2.26 to 2.51 Å. O3 and O4 have 1 Si at 1.60 to 1.61 Å and 2 Cd at 2.18 to 2.31 Å. O5 has 2 Si at 1.62 Å (147° apart). O8 and O9 have 2 Si at 1.65 to 1.66 Å (140 to 141° apart) and 1 Cd at 2.39 to 2.41 Å. The shortest Cd–Si distance is 3.05 Å, Si–Si 3.11 Å and Cd–Cd 3.43 Å.", "PET-MAD | r²SCAN | P2_1/c | 12.74 | −2.370 | −8 | −19", "PET-OMATPES | r²SCAN | P2_1/c | 12.78 | −2.342 | −8 | −22", "PET-OMat | PBE | P2_1/c | 13.29 | −2.121 | 2 | −26", "MACE-MPA-0 | PBE | P2_1/c | 13.28 | −2.074 | 1 | −25", "Each potential's energies are on its own scale. It relaxed the elements too, and the listed phases that were likeliest to compete: 11 compounds of other formulas and 2 other structures of this formula. In PET-MAD the energy above these competing phases is −8 meV per atom, which is the height above the mixture.", "In PET-MAD and PET-OMATPES, the lowest mixture is 70% Cd₂SiO₄ (from the Materials Project, space group Fddd) and 30% SiO₂ (from the Materials Project, space group P3_221), by atoms. In PET-OMat and MACE-MPA-0, it is 70% Cd₂SiO₄ (structure by analogy, space group Pnma) and 30% SiO₂ (from the Materials Project, space group I-42d), by atoms. In each potential, the formula's lowest other listed structure is CdSiO₃ (structure by analogy, space group C2/c).", "Relaxing the crystal took 17 steps in PET-MAD, 21 steps in PET-OMATPES (from PET-MAD's result), 31 steps in PET-OMat and 31 steps in MACE-MPA-0."]}, "run_times": {"this_calculation": ["The learned potentials MACE-MPA-0, PET-MAD, PET-OMat and PET-OMATPES, relaxation in each, 19 runs: from 20 s (2 atoms) to 2.1 min (84 atoms) on 4 vCPUs, summing to 15 min."]}}